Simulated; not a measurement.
{"formula": "KLiMnI4", "space_group": "I-4", "property": "orbital make-up of the electronic states", "method": {"name": "r²SCAN+U+rVV10 (U = 1.7 eV on Mn), with Löwdin's projections of the states", "program": "our DFT code", "known_error": "In our tests on eleven compounds of Cr to Ni, VASP's U, which acts on other orbitals than our DFT code's, gave the d states 1 to 9 points more of the valence edge, in one made the lowest empty state another band's, and moved the d states' centre up by up to 0.4 eV and the anion's p down by up to 0.6 in the five where those were compared, while another choice of orbitals often changes a share by 10 to 60% of itself."}, "notes": ["Our DFT code projects the states on free atoms' orbitals, made orthogonal by Löwdin's method, and our own script averages over energy, so counts and shares are approximate.", "A shell's centre is the mean energy of the middle 80% of its filled states, over all its element's atoms, and its marks are the means around their 10% and 90% points. Its count includes its share of the bonds, so a formally empty shell has one too.", "Energies are from the valence-band top, and states are counted down to −12 eV, or −17 for K 3p and I 5p. A shell may have gaps between its marks, so its centre is a mean and needn't be a level. Weight in a distant band can pull a mark far out, and the centre too.", "The U lowers the filled states of the shell that it acts on and raises the empty ones, so these figures depend on its size.", "The shares of the highest filled and the lowest empty state are means over any states that are degenerate with them. Those within 0.3 eV can differ, since a flatter band nearby can outweigh that state.", "The rest of the states lies in shells that aren't named, such as most elements' outer s, or in no orbital, as between the atoms. At the lowest empty state it is so large that the named shells are a poor description. Most metals' empty p shells aren't projected on, so their neighbours' counts and shares take in part of that weight.", "These states are calculated without spin–orbit coupling, which would split I 5p.", "The remaining notes are on the crystal's structure and ground state.", "In our tests on five chlorides and bromides, the gap in r²SCAN with a U was up to 1.5 eV too narrow.", "With spin–orbit coupling a gap in r²SCAN+U+rVV10 is usually too narrow, so it needn't be nearer the real one than the gap without.", "r²SCAN+U+rVV10 can choose the wrong magnetic order, or give one to a crystal that really has none."], "caution": "The crystal's structure or ground state is in some doubt; see the notes after the results.", "structure": {"cell": {"a": 7.753, "c": 9.063}, "sites": [["K", "2a", 0, 0, 0], ["Li", "2b", 0, 0, 0.5], ["Mn", "2c", 0, 0.5, 0.25], ["I", "8g", 0.1984, 0.2254, 0.3436]], "relaxed_in": "r²SCAN+U+rVV10 (U = 1.7 eV on Mn)", "starting_structure": "a calculated one from the Alexandria database"}, "values": {"filled_shells": {"K 3p": {"electrons_per_atom": 6.0, "centre_eV": -12.93, "lower_mark_eV": -13.0, "upper_mark_eV": -12.8}, "Mn 3d": {"electrons_per_atom": 5.3, "centre_eV": -3.78, "lower_mark_eV": -4.1, "upper_mark_eV": -1.8}, "I 5p": {"electrons_per_atom": 5.6, "centre_eV": -1.39, "lower_mark_eV": -2.7, "upper_mark_eV": -0.5}}, "shares_within_0.3_eV_of_the_valence_band_top_percent": {"I 5p": 85, "Mn 3d": 13, "the rest": 2}, "shares_within_0.3_eV_of_the_conduction_band_bottom_percent": {"Mn 3d": 84, "I 5p": 4, "the rest": 12}, "shares_of_the_highest_filled_state_percent": {"I 5p": 87, "Mn 3d": 12, "the rest": 2}, "shares_of_the_lowest_empty_state_percent": {"Mn 3d": 45, "I 5p": 7, "the rest": 48}}, "ground_state": {"method": "r²SCAN+U+rVV10", "program": "our DFT code", "energy_above_hull_meV_per_atom": 58, "magnetic_order": "antiferromagnetic"}, "repeats": [{"of": "the analysis of the shells", "report": ["Our own script projected VASP's r²SCAN+U+rVV10 states of our DFT code's structure on free atoms' orbitals, made orthogonal by Löwdin's method, so counts and shares are approximate.", "Filled states per atom, of the shells that this analysis covers, with their centre, and in brackets their mean energies around the 10% and the 90% mark: K 3p, 6.0 electrons at −12.99 eV (−13.03 to −12.92); Mn 3d, 5.3 electrons at −3.39 eV (−3.78 to −1.51); I 5p, 5.6 electrons at −1.42 eV (−2.78 to −0.57).", "Energies are from the valence-band top, and states are counted down to −12 eV, or −17 for K 3p and I 5p. A shell may have gaps between its marks, and a little weight in a distant band can pull either one far out.", "The highest energy at which K 3p holds most of the states is −12.95 eV, and the next band begins 0.90 eV above that.", "VASP's U acts on other orbitals than our DFT code's. In our tests on eleven crystals it gave the metal's d states 1 to 9 percentage points more of the valence edge, and in one the lowest empty state was another band's. It put the d states' centre up to 0.4 eV higher in the five where that was compared, and in two of those the anion's p centre 0.3 to 0.6 eV lower."]}, {"of": "the analysis of the band edges", "report": ["Our own script projected VASP's r²SCAN+U+rVV10 states of our DFT code's structure on free atoms' orbitals, made orthogonal by Löwdin's method, so counts and shares are approximate.", "States within 0.3 eV of the valence-band top: 83% I 5p and 15% Mn 3d. The highest filled state itself is 85% I 5p and 14% Mn 3d.", "States within 0.3 eV of the conduction-band bottom: 80% Mn 3d, 3% I 5p and 16% in other orbitals. The lowest empty state itself is 42% Mn 3d, 7% I 5p and 51% in other orbitals.", "The analysis covers only Mn 3d and I 5p, so any other shell, such as the s of K, Li and Mn, counts among the other orbitals, however large its part.", "VASP's U acts on other orbitals than our DFT code's. In our tests on eleven crystals it gave the metal's d states 1 to 9 percentage points more of the valence edge, and in one the lowest empty state was another band's. It put the d states' centre up to 0.4 eV higher in the five where that was compared, and in two of those the anion's p centre 0.3 to 0.6 eV lower."]}], "notes_on_the_results": {"notes": ["The highest energy at which K 3p holds most of the states is −12.86 eV, and the next band begins 0.85 eV above that.", "The remaining notes are on the crystal's structure and ground state.", "The crystal's relaxation moved far from the starting structure.", "The spins lie 7.1 Å or more apart and hardly couple, so they would be paramagnetic at all but the lowest temperatures."]}, "run_times": {"this_property": ["Our DFT code, r²SCAN+U+rVV10 single point with density of states (14 atoms, 48 k-points, 320-point k-mesh for the density of states, spin-polarised): 69 s on 16 vCPUs (AMD EPYC)."]}}